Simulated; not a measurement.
{"title": "Ligand exchange on a hydrogen-ended face, on Si(111), with one H on each top Si atom: HfCl₄ binds at Si–H and loses Cl as HCl", "sort": "ligand exchange on a hydrogen-ended face", "process": "Steps of this sort occur in a precursor's half-cycle of atomic layer deposition. These molecules and this surface are one of many combinations that were calculated for comparison, and need not be a working process.", "equation": "Si–H* + HfCl₄ → Si–HfCl₃* + HCl", "notation": "A star marks what is bound to the surface.", "surface": "Si(111), with one H on each top Si atom", "molecules": ["HfCl₄, hafnium tetrachloride", "HCl, hydrogen chloride"], "series": [{"series": "on several surfaces: HfCl₄ binds at X–H and loses Cl as HCl", "what_changes": "the surface", "here": "Si(111), with one H on each top Si atom"}, {"series": "on Si(111), with one H on each top Si atom: MCl₄ binds at Si–H and loses Cl as HCl", "what_changes": "the central atom M", "here": "Hf"}, {"series": "on Si(111), with one H on each top Si atom: HfL₄ binds at Si–H and loses L as HL", "what_changes": "the ligand L", "here": "Cl"}], "method": {"slab": "The slab was cut from the bulk crystal, with 3 bilayers and an H-capped back. The lowest bilayer and its H are held. The cell has r²SCAN+rVV10's own lattice constants. For this record DFT relaxed all but the 27 held atoms of the slab's 72 (Si₅₄H₁₈), in a periodic cell of 11.53 by 11.53 Å at 120° (1.15 nm²) that is 27.5 Å high.", "dft": "Plane-wave PAW DFT in our DFT code, with a cutoff of 510 eV (around which the plane waves fade out), a 2×2 mesh of k-points shifted from Γ by 0.5 and 0.5 of a step, Gaussian smearing of 0.01 eV and a dipole correction. Each gas is one molecule in a box, at the same cutoff. Structures were converged on r²SCAN+rVV10's own forces, to 0.03 eV/Å unless a doubt says otherwise, by our optimiser, in which a learned potential only chooses the next point. Each energy is then a single point with a search for lower electronic states, magnetic ones included. The values in HSE06-D3(BJ), rev-vdW-DF2, RPBE and ωB97M-V are such single points on r²SCAN+rVV10's structures, and not those methods' own minima or saddles. RPBE has no dispersion term, so can put a state that dispersion binds, as it does a large adsorbed molecule, far too high.", "search": "Paths were searched with the potential PET-MAD (PET-MAD-S 1.6, learned from r²SCAN without spin), with D3(BJ) added. From 2 choices of reacting atoms it relaxed 195 poses with the bonds half made, tried to climb from 7 of them to saddles, and drove the bonds from 20 other starts, and found 27 paths, repeats included. A second learned potential made 121 further searches for saddles and relaxed 200 poses of the adsorbed gas. The path that is given began as the second potential's proposal. 7 of the lowest paths were then tried in DFT. The record gives one that runs downhill from the gas if there is one, and otherwise the lowest, preferring those without side reactions. Each saddle has a negative curvature in DFT, and was followed down on both sides. A lower path, or another reaction altogether, may exist. Any barrier between the gas and the path's start wasn't searched for in DFT.", "zero_point_terms": "They are harmonic, from the vibrations of 10 atoms at and around the reacting bonds, with all the others held. Each is for r²SCAN+rVV10's own states, and needn't suit a method whose value is between others.", "warnings": "The optimiser's points go through the program's interface for dynamics, which can warn of a trajectory's energy whenever the search jumps to an unrelated structure. A real change of electronic state at a given structure shows against its single point, and is then listed as a doubt."}, "known_errors": ["This sort of step hasn't been checked against measurements. Where 17 of our saddles' energies from the gas were set against experiments, mostly for small molecules on silicon and metals, r²SCAN+rVV10 was off by 0.38 eV on average (70% of their mean size), and too low in 16. On the same structures the error was 0.30 eV (55%) in rev-vdW-DF2, 0.28 eV (51%) in RPBE.", "In 97 random steps of this kind, searched with one potential, a second search with twice the tries found a path more than 0.1 eV lower, or one with no barrier, in 16, where barriers averaged 0.9 eV. Three slower ones hadn't ended, and neither search can find a mechanism that wasn't among its routes.", "On our structures, mostly of non-metals, VASP's single points repeated 133 of r²SCAN+rVV10's barriers to 0.008 eV on average (1% of their mean size), and 159 reaction energies to 0.012 eV (1%). A finer k-mesh moved such values by under 0.01 eV on average (under 1%), and by 0.17 eV at most.", "Energies are electronic ones, extrapolated to no smearing, with no zero-point, thermal or entropy terms and no spin–orbit coupling. They hold for this slab and coverage, and the slab's size wasn't varied for this case."], "reacting_bonds": {"site_and_mechanism": "at a SiH bonded to three Si, with that group's own hydrogen", "bonds_to_form": ["H67–Cl74", "Hf73–Si49"], "bonds_to_break": ["Si49–H67"], "bonds_free_to_break_or_stay": ["Hf73–Cl74"]}, "outcome": "One saddle was found on the path.", "values": [{"quantity": "barrier", "definition": "The energy of the saddle less that of the adsorbed complex. The path itself starts 0.14 eV above the latter, and no barrier between those two was calculated.", "eV": {"r²SCAN+rVV10": 2.05, "HSE06-D3(BJ)": 1.96, "rev-vdW-DF2": 2.0, "RPBE": 2.31, "ωB97M-V": 2.21}, "agreement": "The slab's 4 methods with dispersion span 0.25 eV, or 12% of r²SCAN+rVV10's value.", "zero_point_term_to_add_eV": {"r²SCAN+rVV10": -0.06}}, {"quantity": "saddle's energy from the gas", "definition": "The energy of the saddle less that of the reactants apart. It's negative where the saddle lies below the gas's level.", "eV": {"r²SCAN+rVV10": 1.7, "HSE06-D3(BJ)": 1.39, "rev-vdW-DF2": 1.65, "RPBE": 2.6, "ωB97M-V": 1.77}, "agreement": "The slab's 4 methods with dispersion agree on the sign, and span 0.38 eV, or 22% of r²SCAN+rVV10's value. RPBE, without dispersion, has the same sign as r²SCAN+rVV10.", "zero_point_term_to_add_eV": {"r²SCAN+rVV10": -0.05}}, {"quantity": "reverse barrier", "definition": "The energy of the saddle less that of the path's end.", "eV": {"r²SCAN+rVV10": 0.35, "HSE06-D3(BJ)": 0.38, "rev-vdW-DF2": 0.34, "RPBE": 0.33, "ωB97M-V": 0.42}, "agreement": "The slab's 4 methods with dispersion span 0.08 eV, or 23% of r²SCAN+rVV10's value.", "zero_point_term_to_add_eV": {"r²SCAN+rVV10": -0.06}}, {"quantity": "largest rise", "definition": "Each method's own largest rise from one state to a later one, between the reactants and the products, among the states that it calculated. In r²SCAN+rVV10 it's from the adsorbed complex to the saddle.", "eV": {"r²SCAN+rVV10": 2.05, "HSE06-D3(BJ)": 1.96, "rev-vdW-DF2": 2.0, "RPBE": 2.6, "ωB97M-V": 2.21}, "agreement": "The slab's 4 methods with dispersion span 0.25 eV, or 12% of r²SCAN+rVV10's value.", "zero_point_term_to_add_eV": {"r²SCAN+rVV10": -0.06}}, {"quantity": "adsorption energy", "definition": "The energy of the adsorbed complex less that of the reactants apart. It's negative where the gas binds, before it reacts. Only places near the reacting sites were searched.", "eV": {"r²SCAN+rVV10": -0.35, "HSE06-D3(BJ)": -0.57, "rev-vdW-DF2": -0.35, "RPBE": 0.3, "ωB97M-V": -0.44}, "agreement": "The slab's 4 methods with dispersion agree on the sign, and span 0.22 eV, or 63% of r²SCAN+rVV10's value. RPBE, without dispersion, has the opposite sign to r²SCAN+rVV10.", "zero_point_term_to_add_eV": {"r²SCAN+rVV10": 0.0}}, {"quantity": "reaction energy", "definition": "The energy of the products apart less that of the reactants apart. It's negative where the step releases energy. The surface after was relaxed from this path's end, and may not be in its lowest form.", "eV": {"r²SCAN+rVV10": 1.5, "HSE06-D3(BJ)": 1.13, "rev-vdW-DF2": 1.4, "RPBE": 1.92, "ωB97M-V": 1.41}, "agreement": "The slab's 4 methods with dispersion agree on the sign, and span 0.37 eV, or 25% of r²SCAN+rVV10's value. RPBE, without dispersion, has the same sign as r²SCAN+rVV10.", "zero_point_term_to_add_eV": {"r²SCAN+rVV10": -0.04}}, {"quantity": "reaction energy before anything leaves", "definition": "The energy of the path's end less that of the reactants apart.", "eV": {"r²SCAN+rVV10": 1.35, "HSE06-D3(BJ)": 1.01, "rev-vdW-DF2": 1.3, "RPBE": 2.27, "ωB97M-V": 1.35}, "agreement": "The slab's 4 methods with dispersion agree on the sign, and span 0.34 eV, or 25% of r²SCAN+rVV10's value. RPBE, without dispersion, has the same sign as r²SCAN+rVV10.", "zero_point_term_to_add_eV": {"r²SCAN+rVV10": 0.0}}, {"quantity": "desorption energy of what leaves", "definition": "The energy of the products apart less that of the path's end. It includes the surface's relaxation afterwards, and no barrier to it was searched for.", "eV": {"r²SCAN+rVV10": 0.15, "HSE06-D3(BJ)": 0.12, "rev-vdW-DF2": 0.1, "RPBE": -0.35, "ωB97M-V": 0.06}, "agreement": "The slab's 4 methods with dispersion agree on the sign, and span 0.09 eV, or 60% of r²SCAN+rVV10's value. RPBE, without dispersion, has the opposite sign to r²SCAN+rVV10.", "zero_point_term_to_add_eV": {"r²SCAN+rVV10": -0.05}}], "rate_constants": {"about": "log₁₀ of rates in s⁻¹ over one saddle at one site, by harmonic transition-state theory. Each takes its method's energies, and r²SCAN+rVV10's quantum vibrations of the atoms that the zero-point terms cover, with those under 50 cm⁻¹ raised to that. The spread is that of the methods with dispersion. It isn't the whole error, since tunnelling, other paths, anharmonic motion and the other atoms' entropy are left out. None is given where a barrier is too low for the theory, or from a molecule that the method binds by under 3kT. They haven't been checked against measurements, and aren't rates of growth or etching.", "tables": [{"of": "From the gas over the saddle. It's for a free site and an ideal gas at 1 Torr, and holds while adsorbed molecules mostly desorb again. None is given where they would mostly fill the site.", "rates": [{"celsius": 100, "log10_per_second": {"r²SCAN+rVV10": -21.9, "HSE06-D3(BJ)": -17.8, "rev-vdW-DF2": -21.2, "RPBE": -34.1, "ωB97M-V": -22.8}, "spread_in_decades": 5.0}, {"celsius": 200, "log10_per_second": {"r²SCAN+rVV10": -17.0, "HSE06-D3(BJ)": -13.7, "rev-vdW-DF2": -16.4, "RPBE": -26.6, "ωB97M-V": -17.7}, "spread_in_decades": 4.0}, {"celsius": 300, "log10_per_second": {"r²SCAN+rVV10": -13.7, "HSE06-D3(BJ)": -11.0, "rev-vdW-DF2": -13.3, "RPBE": -21.7, "ωB97M-V": -14.3}, "spread_in_decades": 3.3}, {"celsius": 400, "log10_per_second": {"r²SCAN+rVV10": -11.4, "HSE06-D3(BJ)": -9.1, "rev-vdW-DF2": -11.0, "RPBE": -18.2, "ωB97M-V": -11.9}, "spread_in_decades": 2.8}]}, {"of": "From the adsorbed complex over the saddle. The molecule can desorb instead, so this doesn't rank gases by how readily they react.", "rates": [{"celsius": 100, "log10_per_second": {"r²SCAN+rVV10": -14.5, "HSE06-D3(BJ)": -13.2, "rev-vdW-DF2": -13.8, "RPBE": null, "ωB97M-V": -16.6}, "spread_in_decades": 3.4}, {"celsius": 200, "log10_per_second": {"r²SCAN+rVV10": -8.7, "HSE06-D3(BJ)": -7.8, "rev-vdW-DF2": -8.2, "RPBE": null, "ωB97M-V": -10.4}, "spread_in_decades": 2.6}, {"celsius": 300, "log10_per_second": {"r²SCAN+rVV10": -5.0, "HSE06-D3(BJ)": -4.2, "rev-vdW-DF2": -4.5, "RPBE": null, "ωB97M-V": -6.4}, "spread_in_decades": 2.2}, {"celsius": 400, "log10_per_second": {"r²SCAN+rVV10": -2.3, "HSE06-D3(BJ)": -1.7, "rev-vdW-DF2": -2.0, "RPBE": null, "ωB97M-V": -3.5}, "spread_in_decades": 1.8}]}, {"of": "Backwards from the path's end over the saddle. The molecule can desorb instead, so this doesn't rank gases by how readily they react.", "rates": [{"celsius": 100, "log10_per_second": {"r²SCAN+rVV10": 8.7, "HSE06-D3(BJ)": null, "rev-vdW-DF2": null, "RPBE": null, "ωB97M-V": null}}]}]}, "notes": ["A separate search over sites and conformers found no product of this equation alone that lies more than 0.05 eV below this path's."], "states": {"about": "All of these are r²SCAN+rVV10's, unless a key names another method. An atom's number is its place in the cell, and a bonded neighbour is any atom within about 1.3 times the sum of the covalent radii, which at a saddle can be a mere contact. Energies count from the surface before the step, with any arriving gas far away. An imaginary wavenumber is from DFT's curvature along a direction that the optimiser's model gave, so its size is a lower limit. Stiff vibrations are the harmonic ones above 1300 cm⁻¹, of the atoms around the reacting bonds alone. Bader's charges are left out where their basins were doubtful, and on a slab with covalent bonds between like atoms, where their signs can mislead. Löwdin's are on another scale, and are too positive by the electrons that their orbitals miss, as their mean shows. A slab's gap and edges are those of the whole thin slab at its k-points, surface states and underside included, so they aren't the material's own. Those points omit Γ, so they can overstate even the slab's gap, and serve only to compare states. Where a molecule has no bound empty level, its LUMO is a state of its box. The dipole is the whole cell's, and is positive where its positive end is on top.", "in_order": [{"state": "the surface before the step", "is": "a minimum", "lengths_Å": {"Si49–H67": 1.5}, "stiff_vibrations_per_cm": [2141], "bonded_neighbours_Å": {"Si49": "H67 1.50, Si37 2.35, Si40 2.35, Si39 2.35", "H67": "Si49 1.50"}, "loewdin_charges_e": {"Si49": 0.15, "H67": -0.05, "mean of all atoms": 0.04}, "gap_eV": {"r²SCAN+rVV10": 1.42, "HSE06-D3(BJ)": 1.85}, "band_edges_from_the_vacuum_eV": {"r²SCAN+rVV10": {"highest_filled": -5.04, "lowest_empty": -3.62}, "HSE06-D3(BJ)": {"highest_filled": -5.27, "lowest_empty": -3.42}}, "dipole_e_Å": 0.0}, {"state": "the arriving gas", "is": "a molecule of HfCl₄", "lengths_Å": {"Hf73–Cl74": 2.3}, "bonded_neighbours_Å": {"Hf73": "Cl77 2.30, Cl74 2.30, Cl76 2.30, Cl75 2.30", "Cl74": "Hf73 2.30"}, "loewdin_charges_e": {"Hf73": 1.18, "Cl74": -0.25, "mean of all atoms": 0.04}, "homo_lumo_gap_eV": {"r²SCAN+rVV10": 5.88, "HSE06-D3(BJ)": 6.82}}, {"state": "the adsorbed complex", "is": "a minimum off the path, the lowest that was found with the gas whole, which may lie at another site", "energy_eV": -0.35, "lengths_Å": {"Hf73–Cl74": 2.3, "Hf73–H67": 2.64, "Hf73–Si49": 4.15}, "stiff_vibrations_per_cm": [2057], "bonded_neighbours_Å": {"Si49": "H67 1.51, Si40 2.35, Si37 2.35, Si39 2.35", "H67": "Si49 1.51", "Hf73": "Cl74 2.30, Cl76 2.31, Cl75 2.31, Cl77 2.31", "Cl74": "Hf73 2.30"}, "loewdin_charges_e": {"Si49": 0.19, "H67": -0.12, "Hf73": 1.15, "Cl74": -0.22, "mean of all atoms": 0.04}, "gap_eV": {"r²SCAN+rVV10": 1.42, "HSE06-D3(BJ)": 1.85}, "dipole_e_Å": -0.17}, {"state": "the path's start", "is": "a minimum", "energy_eV": -0.21, "lengths_Å": {"H67–Cl74": 3.02, "Hf73–Si49": 5.2, "Si49–H67": 1.49, "Hf73–Cl74": 2.3}}, {"state": "the saddle", "is": "a saddle", "energy_eV": 1.7, "lengths_Å": {"H67–Cl74": 1.39, "Hf73–Si49": 2.87, "Si49–H67": 2.2, "Hf73–Cl74": 2.68}, "angles_deg": {"Si49–H67–Cl74": 161, "Hf73–Cl74–H67": 64, "H67–Si49–Hf73": 55, "Cl74–Hf73–Si49": 79}, "imaginary_wavenumber_per_cm": 174, "stiff_vibrations_per_cm": [1721], "bonded_neighbours_Å": {"Si49": "Si40 2.38, Si37 2.38, Si39 2.40, Hf73 2.87", "H67": "Cl74 1.39", "Hf73": "Cl75 2.31, Cl76 2.32, Cl77 2.32, Cl74 2.68, Si49 2.87", "Cl74": "H67 1.39, Hf73 2.68"}, "loewdin_charges_e": {"Si49": -0.23, "H67": 0.19, "Hf73": 1.08, "Cl74": -0.09, "mean of all atoms": 0.04}, "gap_eV": {"r²SCAN+rVV10": 1.41, "HSE06-D3(BJ)": 1.84}, "dipole_e_Å": -0.18}, {"state": "the path's end", "is": "a minimum", "energy_eV": 1.35, "lengths_Å": {"H67–Cl74": 1.34, "Hf73–Si49": 2.75, "Si49–H67": 3.87, "Hf73–Cl74": 2.79}, "stiff_vibrations_per_cm": [2177], "bonded_neighbours_Å": {"Si49": "Si39 2.36, Si40 2.37, Si37 2.37, Hf73 2.75", "H67": "Cl74 1.34", "Hf73": "Cl75 2.30, Cl77 2.33, Cl76 2.33, Cl74 2.79, Si49 2.75", "Cl74": "H67 1.34, Hf73 2.79"}, "loewdin_charges_e": {"Si49": -0.23, "H67": 0.24, "Hf73": 1.08, "Cl74": -0.09, "mean of all atoms": 0.04}, "gap_eV": {"r²SCAN+rVV10": 1.41, "HSE06-D3(BJ)": 1.83}, "dipole_e_Å": -0.16}, {"state": "the surface after the step", "is": "a minimum", "lengths_Å": {"Hf73–Si49": 2.69}, "bonded_neighbours_Å": {"Si49": "Si39 2.36, Si40 2.36, Si37 2.36, Hf73 2.69", "Hf73": "Cl76 2.30, Cl77 2.30, Cl75 2.30, Si49 2.69"}, "loewdin_charges_e": {"Si49": -0.23, "Hf73": 1.11, "mean of all atoms": 0.04}, "gap_eV": {"r²SCAN+rVV10": 1.4, "HSE06-D3(BJ)": 1.83}, "band_edges_from_the_vacuum_eV": {"r²SCAN+rVV10": {"highest_filled": -5.06, "lowest_empty": -3.66}, "HSE06-D3(BJ)": {"highest_filled": -5.29, "lowest_empty": -3.46}}, "dipole_e_Å": -0.01}, {"state": "the leaving gas", "is": "a molecule of HCl", "lengths_Å": {"H67–Cl74": 1.28}, "stiff_vibrations_per_cm": [2971], "bonded_neighbours_Å": {"H67": "Cl74 1.28", "Cl74": "H67 1.28"}, "loewdin_charges_e": {"H67": 0.28, "Cl74": -0.19, "mean of all atoms": 0.05}, "homo_lumo_gap_eV": {"r²SCAN+rVV10": 7.77, "HSE06-D3(BJ)": 8.29}}]}, "structures": {"about": "Positions in Å of the reacting groups and the atoms that hold them, with the vacuum along +z. The slab is periodic in its plane, so two bonded atoms may be printed a cell apart. The minima and saddles are r²SCAN+rVV10's.", "the path's start": "Si37 5.77 5.55 13.76; Si39 7.69 2.22 13.77; Si40 9.61 5.55 13.76; Si49 7.69 4.44 14.52; H67 7.69 4.44 16.01; Hf73 7.67 4.47 19.72; Cl74 7.67 2.58 18.40; Cl75 7.70 6.35 18.39; Cl76 5.78 4.48 21.03; Cl77 9.54 4.46 21.06", "the saddle": "Si37 5.78 5.53 13.82; Si39 7.69 2.24 13.82; Si40 9.60 5.53 13.82; Si49 7.69 4.46 14.74; H67 7.69 2.88 16.27; Hf73 7.69 4.93 17.57; Cl74 7.69 2.25 17.51; Cl75 7.69 7.24 17.50; Cl76 5.68 4.67 18.68; Cl77 9.71 4.67 18.68", "the path's end": "Si37 5.79 5.53 13.82; Si39 7.67 2.24 13.81; Si40 9.59 5.53 13.82; Si49 7.69 4.42 14.72; H67 8.79 1.41 16.88; Hf73 7.73 4.51 17.47; Cl74 7.78 1.72 17.68; Cl75 7.63 6.80 17.65; Cl76 5.68 4.01 18.47; Cl77 9.88 4.22 18.31"}, "run_times": ["search for the step's paths with the learned potential PET-MAD and D3(BJ) (77 atoms): 703 s on 16 vCPUs (AMD EPYC).", "first guesses at the step's saddles with the learned potential PET-MAD and D3(BJ) (77 atoms): 93 s on 16 vCPUs (Intel Xeon).", "searches for saddles and their ends with a learned potential, and not DFT, 3 runs (77 atoms): 5 to 52 s each on one shared H100.", "turning groups about their bonds, with no energies: 1 s on 4 vCPUs (Intel Xeon).", "relaxations with a learned potential, and not DFT, 2 runs (75 to 77 atoms): 12 to 14 s each on one shared H100.", "checks of the proposed structures with the learned potential PET-MAD and D3(BJ), 2 runs (77 atoms): 36 to 38 s each on 8 vCPUs (Intel Xeon).", "r²SCAN+rVV10 relaxation in our DFT code, with the learned potential PET-MAD choosing the steps, 8 runs (72 to 77 atoms): 25 to 69 s each on 16 vCPUs (AMD EPYC).", "r²SCAN+rVV10 single point in our DFT code, with a search for lower electronic states, 11 runs (72 to 77 atoms): 40 to 200 s each on 16 vCPUs (AMD EPYC, Intel Xeon).", "r²SCAN+rVV10 relaxation of a molecule in our DFT code, with the learned potential PET-MAD choosing the steps, 2 runs (2 to 5 atoms): 16 to 20 s each on 8 vCPUs (AMD EPYC).", "r²SCAN+rVV10 single point of a molecule in our DFT code, with a search for lower electronic states, 2 runs (2 to 5 atoms): 21 to 28 s each on 8 vCPUs (AMD EPYC).", "r²SCAN+rVV10 search for saddles and their ends in our DFT code, with the learned potential PET-MAD choosing the steps (77 atoms): 880 s on 16 vCPUs (AMD EPYC).", "search for the lowest product with the learned potential PET-MAD and D3(BJ) (77 atoms): 77 s on 16 vCPUs (Intel Xeon).", "rev-vdW-DF2 single point of a molecule in our DFT code, with a search for lower electronic states, 2 runs (2 to 5 atoms): 17 to 20 s each on 8 vCPUs (AMD EPYC).", "RPBE single point of a molecule in our DFT code, with a search for lower electronic states, 2 runs (2 to 5 atoms): 10 s each on 8 vCPUs (AMD EPYC, Intel Xeon).", "HSE06-D3(BJ) single point of a molecule in our DFT code, with a search for lower electronic states, 2 runs (2 to 5 atoms): 19 to 24 s each on 8 vCPUs (AMD EPYC).", "ωB97M-V single point of a molecule in our DFT code, with a search for lower electronic states, 2 runs (2 to 5 atoms): 37 to 48 s each on 8 vCPUs (AMD EPYC).", "rev-vdW-DF2 single point in our DFT code, with a search for lower electronic states (72 atoms): 33 s on 16 vCPUs (AMD EPYC).", "RPBE single point in our DFT code, with a search for lower electronic states (72 atoms): 35 s on 16 vCPUs (AMD EPYC).", "HSE06-D3(BJ) single point in our DFT code, with a search for lower electronic states (72 atoms): 13 s on one H200.", "ωB97M-V single point in our DFT code, with a search for lower electronic states (72 atoms): 33 s on one H200.", "rev-vdW-DF2 single points on 4 structures in our DFT code, with a search for lower electronic states (77 atoms): 218 s on 16 vCPUs (AMD EPYC).", "RPBE single points on 4 structures in our DFT code, with a search for lower electronic states (77 atoms): 222 s on 16 vCPUs (Intel Xeon).", "HSE06-D3(BJ) single points on 4 structures in our DFT code, with a search for lower electronic states (77 atoms): 62 s on one H200.", "ωB97M-V single points on 4 structures in our DFT code, with a search for lower electronic states (77 atoms): 144 s on one H200.", "r²SCAN+rVV10 force constants by finite differences in our DFT code, 5 runs (72 to 77 atoms): 261 to 549 s each on 16 vCPUs (AMD EPYC, Intel Xeon).", "r²SCAN+rVV10 force constants by finite differences in our DFT code, 2 runs (2 to 5 atoms): 33 to 83 s each on 8 vCPUs (AMD EPYC)."]}